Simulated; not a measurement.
{"formula": "Li2HfBr6", "space_group": "P-31c", "property": "band gap", "method": {"name": "HSE06, without phonons or spin–orbit coupling, but for the values that name the coupling", "program": "dft"}, "notes": ["The change that spin–orbit coupling makes to the gap is from HSE06 made self-consistent with it."], "values": {"band_gap_eV": 4.32, "gap_type": "indirect", "valence_top_at": "Γ", "conduction_bottom_at": "M", "least_direct_gap_eV": 4.45, "least_direct_gap_at": "Γ", "band_gap_with_spin_orbit_eV": 4.12, "least_direct_gap_with_spin_orbit_eV": 4.24}, "structure": {"cell": {"a": 6.638, "c": 12.445}, "sites": [["Li", "2a", 0, 0, 0.25], ["Li", "2c", "1/3", "2/3", 0.25], ["Hf", "2d", "2/3", "1/3", 0.25], ["Br", "12i", 0.012, 0.3448, 0.6288]], "relaxed_in": "r²SCAN+rVV10", "starting_structure": "a guess, made by putting other elements into another crystal's structure, and relaxing or resizing it with learned potentials"}, "ground_state": {"method": "r²SCAN+rVV10", "program": "dft", "energy_above_hull_meV_per_atom": 0, "band_gap_eV": 3.57, "band_gap_with_spin_orbit_eV": 3.37, "magnetic_order": "none"}, "notes_on_the_results": {"on_the_method": {"known_error": "In our tests on ten ionic halides to which it gave 4 to 6 eV, HSE06 was 1.1 to 2.6 eV narrower than the measured band gap."}}, "run_times": {"this_property": ["HSE06 single point with band energies (18 atoms, 12 k-points, bands at 4 k-points): 29 s on 16 vCPUs (Intel Xeon).", "HSE06 single point (18 atoms, 12 k-points): 8 s on 16 vCPUs (AMD EPYC).", "HSE06+SOC single point (18 atoms, 12 k-points): 62 s on 16 vCPUs (Intel Xeon).", "Together these used 26 vCPU-minutes."]}}